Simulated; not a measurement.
{"material": "amorphous SiO₂/largely crystalline HfO₂ with an oxide layer of 75% Al and 25% Lu", "family": "dipole layers between amorphous silica and largely crystalline hafnia", "design": {"dopant": "Al", "codopant": "Lu", "share": 25}, "added_cations_1e14_per_cm2": {"Al": 5.44, "Lu": 1.81}, "method": "Learned potentials made this structure. NEP89 quenched the two films, and PET-MAD relaxed them, and then, with every mass set to 25 u, melted the middle of the stack at 5000 K, held it at 3200 K for 4.5 ps, cooled it to 1400 K in 9 ps and then to 100 K, and relaxed it. r²SCAN at 500 eV (PAW, Γ point, dipole correction) then relaxed it for up to 12 steps, towards 0.12 eV/Å. Atoms tagged 0 stayed where the potentials put them, and those tagged 2 moved as one body. The undoped stacks' and crystalline oxides' values were calculated beforehand in the DFT code, with the same PAW files. A threshold shift is the vacuum step of a blank, which is the same stack with a layer of HfO₂, less this stack's.", "check_against_measurements": "This method missed its check: for six elements, differences between mean shifts were 0.32 V off, where 0.25 was allowed and predicting no change gives 0.44. That supports a large change's direction, and not its size. The other quantities are unchecked. Measured with Al alone, in other stacks: +40 mV for each 10¹⁴/cm² (Suarez-Segovia et al., IEEE Electron Device Letters), and +0.12 V for 0.56 nm of its oxide (Zheng et al., IEEE Transactions on Electron Devices, 2022). No measured shift was compared for Lu.", "limits": "There is no silicon channel, gate metal or fixed charge, and the layer was put at the interface by hand. The potentials have no explicit long-range electrostatics. PET-MAD's energies favour large dipoles more than r²SCAN's do, so it probably exaggerates differences between layers. The slab's free faces can set its gap. The melt's height is fixed by an assumed volume for each oxide, which the added thickness mostly repeats.", "note": "This is one small glass. Its step scatters from glass to glass by 0.6 to 1.2 V, depending on the layer, so only the mean of many is a prediction. A state's shares are as the DFT code divides it among the atoms, and another division would give other shares.", "zero_of_the_shifts": "The blank only adds HfO₂ to HfO₂, which should shift nothing, yet its vacuum step lies 0.26 ± 0.05 V from that of the stack with no layer, for an unknown cause. So the zero of these shifts is unsure by about that much, and those from the blank were mostly more negative than the measured ones. This layer's mean shift is negative from the blank and positive from the stack with no layer, so the calculation doesn't show which way it moves a threshold.", "threshold_shift_of_all_cells_V": {"mean": -0.041, "standard_error": 0.077, "cells": 127, "mean_from_the_stack_with_no_layer": 0.223}, "r2SCAN": {"vacuum_step_hafnia_less_silica_eV": -1.627, "slab_gap_eV": 4.073, "highest_filled_state_shares": {"Si": 0.0, "O": 0.9, "Hf": 0.04, "Lu": 0.06, "Al": 0.01}, "lowest_empty_state_shares": {"Si": 0.0, "O": 0.4, "Hf": 0.58, "Lu": 0.02, "Al": 0.0}, "threshold_shift_V": -0.205, "largest_force_left_eV_per_angstrom": 0.328, "dopants": {"Al": {"effective_coordination_number": 4.06, "oxygen_bond_angstrom": 1.77, "share_of_its_oxygens_on_Si": 0.41, "share_of_its_oxygens_on_Hf": 0.64}, "Lu": {"effective_coordination_number": 6.09, "oxygen_bond_angstrom": 2.237, "share_of_its_oxygens_on_Si": 0.09, "share_of_its_oxygens_on_Hf": 0.91}}, "Si_O_Si_bridges": 42, "oxygens_on_one_Si": 12, "O_O_bonds": 0}, "structure_from_the_learned_potentials": {"cell_angstrom": [10.5, 10.5, 29.0], "elements": "Si O O O O Si O Si O O O O O O O O Si O O O O Si Si O Si Si Si Si O O O O O O O O O Si O O O Si Si O O O Si O Si Si Si Si O O Si O O O O O O O Si Si O O Si Si O Si O O Hf O O O Hf O O Hf O Hf Hf Hf O O O Hf Hf Hf O O O O O O O O O O O Hf O Hf Hf O O O Hf Hf O Hf O Hf O O O O O Hf Hf O O O O O Hf O O O O Hf Hf O Hf O O O O O O O Hf Hf O O O Lu O Al Al O O O O O Al O O Lu O Al Al Al", "tags": "11111001100110100000000001110111011111111100100110011011011010110000000121211111112121121212121212212222112111111121222221222111221221112222122211111111111111111111", "positions_angstrom": [[2.723, 0.612, 11.259], [8.38, 5.502, 11.773], [10.407, 9.352, 12.488], [2.946, 10.351, 12.668], [4.079, 0.28, 10.425], [8.188, 0.898, 6.963], [1.486, 5.811, 5.314], [4.382, 5.487, 15.069], [1.501, 5.763, 9.893], [5.612, 6.841, 7.31], [10.018, 4.666, 8.573], [8.079, 3.267, 10.399], [0.074, 3.365, 11.164], [2.063, 1.444, 7.934], [8.777, 9.178, 10.493], [3.98, 1.221, 5.985], [5.26, 0.381, 6.556], [0.76, 6.857, 7.629], [5.217, 0.581, 8.156], [10.128, 4.132, 6.066], [8.543, 2.496, 7.289], [6.962, 6.324, 8.109], [1.515, 7.2, 6.223], [6.756, 0.891, 6.15], [4.861, 9.972, 9.264], [5.066, 6.051, 12.03], [9.478, 2.376, 10.541], [9.086, 10.033, 11.835], [9.312, 0.175, 5.988], [4.455, 6.02, 13.551], [9.301, 3.238, 16.008], [3.828, 6.026, 10.989], [3.102, 7.544, 6.436], [1.293, 8.171, 14.394], [2.936, 5.913, 15.769], [2.402, 2.175, 11.618], [6.261, 9.453, 9.894], [1.31, 3.274, 12.203], [1.547, 0.077, 10.25], [10.217, 1.663, 9.251], [6.797, 5.49, 9.501], [8.638, 6.181, 13.231], [1.259, 4.335, 6.027], [4.125, 8.691, 8.571], [1.962, 4.756, 12.276], [7.865, 5.227, 7.243], [2.407, 1.551, 6.303], [4.554, 3.896, 15.117], [9.374, 4.857, 15.864], [0.943, 5.465, 8.45], [9.067, 4.085, 7.322], [7.725, 9.163, 9.261], [5.623, 9.546, 13.97], [0.387, 9.993, 7.853], [0.658, 7.974, 12.917], [0.729, 1.44, 15.919], [1.448, 0.438, 5.607], [9.202, 1.12, 11.551], [7.661, 7.334, 13.709], [7.754, 7.709, 8.542], [1.787, 7.447, 11.881], [8.077, 10.421, 8.308], [7.337, 4.7, 10.829], [2.252, 6.006, 11.281], [0.643, 8.482, 5.67], [5.111, 9.277, 6.231], [0.287, 9.986, 6.23], [4.492, 8.036, 7.115], [2.027, 2.975, 5.57], [0.948, 0.635, 8.854], [1.867, 4.512, 7.53], [10.14, 6.741, 13.071], [8.549, 9.574, 22.148], [1.052, 3.991, 18.039], [4.668, 9.567, 23.634], [8.95, 2.734, 19.777], [4.828, 0.751, 19.289], [6.51, 7.838, 18.062], [0.923, 2.756, 20.177], [5.257, 2.332, 16.047], [9.27, 0.786, 14.549], [5.182, 7.952, 19.625], [0.715, 0.812, 23.245], [2.153, 5.706, 17.929], [7.434, 0.825, 21.865], [8.864, 6.055, 19.999], [1.517, 7.459, 17.209], [5.966, 0.82, 23.258], [6.688, 5.933, 17.526], [3.306, 6.058, 22.154], [9.297, 0.796, 17.89], [1.86, 9.56, 23.672], [6.084, 9.763, 19.684], [4.669, 6.061, 23.636], [5.841, 5.869, 19.472], [1.861, 6.057, 23.673], [0.827, 9.394, 19.611], [7.114, 6.073, 23.686], [1.864, 2.558, 23.672], [3.528, 7.263, 18.73], [4.719, 4.317, 21.67], [0.717, 7.81, 23.249], [4.715, 0.815, 21.673], [0.716, 4.31, 23.248], [9.956, 10.207, 16.272], [6.246, 1.04, 17.556], [4.672, 2.569, 23.627], [8.573, 5.3, 17.242], [2.483, 0.944, 16.623], [2.378, 8.967, 18.386], [6.232, 2.31, 19.717], [10.495, 0.913, 19.629], [5.786, 7.47, 11.828], [10.246, 4.42, 19.629], [9.962, 0.824, 21.661], [7.962, 9.727, 15.903], [9.966, 7.818, 21.665], [4.719, 7.809, 21.676], [9.919, 9.573, 23.619], [5.965, 4.32, 23.26], [8.552, 6.073, 22.154], [0.863, 6.211, 19.433], [7.437, 7.821, 21.868], [7.115, 2.571, 23.68], [7.111, 9.571, 23.677], [1.418, 9.742, 16.716], [5.15, 3.952, 19.6], [8.776, 9.533, 20.028], [2.188, 0.81, 21.857], [9.92, 6.068, 23.627], [3.872, 1.029, 15.121], [8.55, 2.574, 22.149], [3.305, 9.561, 22.155], [3.601, 9.52, 20.063], [9.895, 7.869, 19.471], [3.675, 2.368, 17.524], [9.963, 4.322, 21.664], [2.192, 7.808, 21.864], [7.436, 4.326, 21.87], [2.188, 4.309, 21.859], [3.654, 2.386, 20.081], [9.922, 2.57, 23.621], [5.968, 7.817, 23.263], [3.304, 2.561, 22.15], [6.121, 3.895, 17.608], [3.338, 4.548, 19.023], [0.712, 2.92, 13.631], [7.542, 9.682, 18.046], [5.549, 6.153, 15.98], [1.428, 6.897, 15.536], [10.182, 2.258, 14.811], [9.458, 8.557, 17.649], [7.77, 9.88, 12.818], [0.298, 5.598, 15.828], [5.979, 4.702, 11.756], [6.59, 1.643, 14.817], [2.307, 2.862, 18.94], [3.847, 10.172, 17.674], [8.61, 5.109, 14.456], [7.773, 2.494, 18.031], [1.69, 1.15, 18.547], [6.594, 8.46, 12.982], [4.184, 10.419, 13.834], [7.539, 0.213, 14.49]]}, "structure_after_r2SCAN": {"cell_angstrom": [10.5, 10.5, 29.0], "elements": "Si O O O O Si O Si O O O O O O O O Si O O O O Si Si O Si Si Si Si O O O O O O O O O Si O O O Si Si O O O Si O Si Si Si Si O O Si O O O O O O O Si Si O O Si Si O Si O O Hf O O O Hf O O Hf O Hf Hf Hf O O O Hf Hf Hf O O O O O O O O O O O Hf O Hf Hf O O O Hf Hf O Hf O Hf O O O O O Hf Hf O O O O O Hf O O O O Hf Hf O Hf O O O O O O O Hf Hf O O O Lu O Al Al O O O O O Al O O Lu O Al Al Al", "tags": "11111001100110100000000001110111011111111100100110011011011010110000000121211111112121121212121212212222112111111121222221222111221221112222122211111111111111111111", "positions_angstrom": [[2.71, 0.519, 11.229], [8.367, 5.263, 11.654], [10.51, 9.137, 12.396], [2.922, 10.238, 12.628], [4.098, 0.247, 10.441], [8.188, 0.898, 6.963], [1.486, 5.811, 5.314], [4.578, 5.214, 14.938], [1.478, 5.804, 9.91], [5.612, 6.841, 7.31], [10.018, 4.666, 8.573], [8.066, 3.075, 10.316], [-0.001, 3.201, 11.356], [2.063, 1.444, 7.934], [8.807, 9.072, 10.444], [3.98, 1.221, 5.985], [5.26, 0.381, 6.556], [0.76, 6.857, 7.629], [5.217, 0.581, 8.156], [10.128, 4.132, 6.066], [8.543, 2.496, 7.289], [6.962, 6.324, 8.109], [1.515, 7.2, 6.223], [6.756, 0.891, 6.15], [4.861, 9.972, 9.264], [5.143, 5.828, 11.902], [9.46, 2.234, 10.604], [9.16, 9.832, 11.815], [9.312, 0.175, 5.988], [4.556, 5.767, 13.431], [9.77, 2.868, 15.958], [3.869, 5.943, 10.902], [3.102, 7.544, 6.436], [0.962, 7.941, 14.563], [3.195, 5.741, 15.721], [2.424, 2.089, 11.498], [6.264, 9.448, 9.896], [1.383, 3.143, 12.205], [1.555, -0.016, 10.206], [10.237, 1.641, 9.289], [6.793, 5.404, 9.447], [8.728, 5.822, 13.12], [1.259, 4.335, 6.027], [4.125, 8.691, 8.571], [2.027, 4.619, 12.196], [7.865, 5.227, 7.243], [2.407, 1.551, 6.303], [4.782, 3.614, 15.002], [9.722, 4.473, 15.596], [0.943, 5.465, 8.45], [9.067, 4.085, 7.322], [7.722, 9.157, 9.252], [5.522, 9.008, 13.786], [0.387, 9.993, 7.853], [0.642, 7.749, 12.943], [1.272, 0.828, 15.756], [1.448, 0.438, 5.607], [9.188, 0.932, 11.565], [7.737, 6.898, 13.744], [7.754, 7.709, 8.542], [1.949, 7.286, 12.106], [8.077, 10.421, 8.308], [7.314, 4.505, 10.711], [2.31, 5.915, 11.281], [0.643, 8.482, 5.67], [5.111, 9.277, 6.231], [0.287, 9.986, 6.23], [4.492, 8.036, 7.115], [2.027, 2.975, 5.57], [0.948, 0.635, 8.854], [1.867, 4.512, 7.53], [10.162, 6.501, 12.833], [9.236, 8.963, 21.965], [1.719, 3.49, 17.845], [5.356, 8.956, 23.451], [9.614, 2.127, 19.574], [5.566, 0.204, 19.147], [7.038, 7.368, 17.826], [1.602, 2.175, 19.998], [5.656, 2.084, 15.875], [9.764, 0.425, 14.428], [5.818, 7.432, 19.451], [1.402, 0.201, 23.062], [2.802, 5.218, 17.887], [8.121, 0.214, 21.682], [9.581, 5.459, 19.769], [1.706, 6.904, 17.465], [6.653, 0.209, 23.075], [7.052, 5.491, 17.251], [3.994, 5.447, 21.971], [9.904, 0.242, 17.683], [2.547, 8.949, 23.489], [6.778, 9.198, 19.583], [5.356, 5.45, 23.453], [6.43, 5.363, 19.277], [2.548, 5.446, 23.49], [1.479, 8.852, 19.462], [7.801, 5.462, 23.503], [2.551, 1.947, 23.489], [4.17, 6.784, 18.439], [5.406, 3.706, 21.488], [1.404, 7.199, 23.066], [5.402, 0.204, 21.49], [1.403, 3.699, 23.065], [10.564, 9.56, 15.965], [6.84, 0.509, 17.45], [5.359, 1.958, 23.444], [8.906, 5.067, 16.872], [3.065, 0.421, 16.463], [3.026, 8.497, 18.25], [6.913, 1.825, 19.561], [11.081, 0.352, 19.414], [6.029, 7.147, 11.712], [10.946, 3.823, 19.482], [10.649, 0.213, 21.478], [8.514, 9.254, 15.714], [10.653, 7.208, 21.482], [5.406, 7.198, 21.493], [10.606, 8.962, 23.436], [6.652, 3.709, 23.077], [9.239, 5.462, 21.971], [1.627, 5.544, 19.512], [8.124, 7.21, 21.685], [7.802, 1.96, 23.497], [7.798, 8.96, 23.494], [2.183, 9.101, 16.457], [5.795, 3.431, 19.444], [9.464, 8.888, 19.82], [2.875, 0.199, 21.674], [10.607, 5.457, 23.444], [4.308, 0.767, 14.889], [9.237, 1.963, 21.966], [3.992, 8.95, 21.972], [4.28, 8.932, 19.887], [10.639, 7.265, 19.189], [4.151, 1.965, 17.317], [10.65, 3.711, 21.482], [2.879, 7.197, 21.681], [8.124, 3.716, 21.687], [2.875, 3.698, 21.676], [4.323, 1.798, 19.87], [10.609, 1.959, 23.438], [6.655, 7.206, 23.08], [3.992, 1.95, 21.967], [6.643, 3.392, 17.381], [3.958, 4.037, 18.979], [1.071, 2.734, 13.708], [8.187, 9.148, 17.878], [5.8, 5.8, 15.819], [1.587, 6.649, 15.674], [10.697, 1.834, 14.841], [10.048, 8.067, 17.393], [7.921, 9.546, 12.878], [0.607, 5.245, 15.511], [5.942, 4.414, 11.599], [7.102, 1.324, 14.816], [2.953, 2.305, 18.752], [4.473, 9.764, 17.552], [8.892, 4.618, 14.206], [8.386, 1.932, 17.799], [2.267, 0.582, 18.35], [6.727, 8.084, 12.99], [4.304, 10.106, 13.614], [8.075, -0.064, 14.491]]}, "run_times": ["melt and quench of 2 cells with the learned potential PET-MAD, 64 runs (164 atoms): 2,126 to 6,002 s each on 4 vCPUs (AMD EPYC, Intel Xeon).", "r²SCAN relaxation, 128 runs (164 atoms): 113 to 1,000 s each on 16 vCPUs (AMD EPYC, Intel Xeon).", "HSE06 single point, 4 runs (164 atoms): 379 to 558 s each on 16 vCPUs (AMD EPYC)."]}